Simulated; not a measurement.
{"formula": "RuRhIn2", "space_group": "P4/mmm", "property": "plasma frequency and Fermi velocity", "method": {"name": "r²SCAN", "program": "The DFT code and BoltzTraP2 26.3.1", "known_error": "In our tests on 28 metals, its plasma frequencies missed the measured ones by 13% in the median and were mostly too high, most of all in the magnets Fe and FeSn, at 1.7 and 2.6 times the measured."}, "notes": ["BoltzTraP2 interpolated the bands from 294 irreducible k-points. The sums over the Fermi surface are at 300 K, without spin–orbit coupling. The plasma frequency is Drude's, unscreened. All electrons are taken to have one mean free path λ, which isn't calculated. Correlations that make electrons heavier are left out."], "structure": {"cell": {"a": 4.508, "c": 3.227}, "sites": [["Ru", "1a", 0, 0, 0], ["Rh", "1c", 0.5, 0.5, 0], ["In", "2e", 0, 0.5, 0.5]], "relaxed_in": "r²SCAN", "starting_structure": "a calculated one from the Alexandria database"}, "values": {"plasma_frequency_eV": 4.94, "rms_fermi_velocity_1e5_m_per_s": 6.37, "resistivity_times_mean_free_path_1e-16_ohm_m2": 13.9, "lowest_plasma_frequency_eV": 4.77, "highest_plasma_frequency_eV": 5.02, "resistivity_times_mean_free_path_along_best_axis_1e-16_ohm_m2": 13.7, "resistivity_times_mean_free_path_along_worst_axis_1e-16_ohm_m2": 14.2}, "ground_state": {"method": "r²SCAN", "program": "dft", "energy_above_hull_meV_per_atom": 56, "magnetic_order": "none"}, "notes_on_the_results": {"notes": ["The plasma frequency is 5.02 eV in the ab plane and 4.77 along c, with a root mean square of 4.94. On their own k-mesh, these sums have 0.38 states per eV and atom at the Fermi level.", "The resistivity times λ is 13.7 × 10⁻¹⁶ Ω m² in the ab plane and 14.2 along c, with a harmonic mean of 13.9."]}, "run_times": {"this_property": ["r²SCAN single point with band energies, 3 runs (4 atoms, 648 k-points): from 5 s (bands at 117 k-points) to 20 s (bands at 320 k-points) on 4 vCPUs, summing to 30 s.", "BoltzTraP2, band interpolation and Boltzmann transport, 2 runs (4 atoms, 4 bands): 9 s (117 irreducible k-points) and 10 s (294 irreducible k-points) on 4 vCPUs (AMD EPYC).", "Together these used 3.3 vCPU-minutes."]}}